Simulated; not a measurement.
{"formula": "YAuGa4", "space_group": "Cmcm", "property": "Mössbauer parameters", "of": {"nucleus": "197Au"}, "method": {"name": "r²SCAN", "program": "dft", "known_error": "Those of linear gold(I) were 11 to 38% too small, and those of square-planar gold(III) up to 1.9 mm/s off, most of all where the measured one is near zero."}, "notes": ["Spin–orbit coupling is left out, which can move the gradients at and beside Au. In our tests it moved some heavy elements' by next to nothing, and Bi's in Bi₂Se₃ by over half.", "The line was fitted to shifts from −1.47 to +2.45 mm/s, so one outside that range may be further off."], "structure": {"cell": {"a": 4.214, "b": 15.738, "c": 6.83}, "sites": [["Y", "4c", 0, 0.3836, 0.25], ["Au", "4c", 0, 0.7244, 0.25], ["Ga", "4a", 0, 0, 0], ["Ga", "4c", 0, 0.5625, 0.25], ["Ga", "8f", 0, 0.1716, 0.0476]], "relaxed_in": "r²SCAN", "starting_structure": "a calculated one from the Alexandria database"}, "values": {"sites": {"Au": {"isomer_shift_mm_per_s": null, "quadrupole_splitting_mm_per_s": 0.45, "Vzz_1e21_V_per_m2": 4.06, "asymmetry": 0.57, "Vzz_axis": "along c"}}}, "ground_state": {"method": "r²SCAN", "program": "dft", "energy_above_hull_meV_per_atom": 78, "magnetic_order": "none"}, "notes_on_the_results": {"notes": ["The parameters are for atoms at rest. Velocities are for the γ ray of 77.3 keV. The splitting has the sign of eQVzz, for the ground level's tabulated quadrupole moment Q of +547 mb (Stone, IAEA, INDC(NDS)-0833, 2021).", "At Au the isomer shift comes out as +3.73 mm/s.", "At Au, a coarser mesh of k-points changes the quadrupole splitting by 0.04 mm/s.", "By Löwdin's projections in the DFT code, Au's d orbitals hold 9.50 electrons, and dxy + dx²−y² − (dxz + dyz)/2 − dz² is −0.03, with z along the axis of Vzz. These counts move charge from anions to cations, so they compare only between sites with like neighbours, and to about 0.03 electron. A positive imbalance makes Vzz more positive, but uneven p orbitals, which aren't counted, often outweigh it.", "The isomer shift is against a source in Pt, from the density at the nucleus by a straight line that is fitted to the measured shifts of 12 sites. It misses those by nearly a fifth of their range, so the shift isn't given as a value."]}, "run_times": {"this_property": ["r²SCAN single point with electric field gradients (12 atoms, 800 k-points): 2.6 min on 4 vCPUs (Intel Xeon).", "r²SCAN single point with electric field gradients on a coarser k-mesh as a check (12 atoms, 384 k-points): 41 s on 4 vCPUs (Intel Xeon).", "r²SCAN single point (12 atoms, 384 k-points): 69 s on 4 vCPUs (Intel Xeon).", "Together these used 18 vCPU-minutes."]}}